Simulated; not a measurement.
{"formula": "NiSi", "space_group": "Pmmn", "property": "dilute substitutional solute", "of": {"solute": "B", "on_the_site_of": "Si"}, "method": {"name": "r²SCAN supercell, relaxed in a fixed cell and corrected for its strain", "program": "dft", "known_error": "In pure non-magnetic metals, plain r²SCAN missed 22 measured heats of solution by 0.13 eV on average and up to 0.5, 32 changes of volume by 0.6 Å³ and up to 3.8, with transition metals' the worst, and 18 bindings with a vacancy by 0.07 eV and up to 0.2, and all three heats at saturation were 0.3 to 0.7 eV too high; no compound was checked."}, "notes": ["One atom of B took the place of one of Si in a supercell of 64 atoms that repeats every 9.3 Å, and the atoms were relaxed in the fixed cell.", "The remaining notes are on the crystal's structure and ground state.", "The measured crystal that matches it was made under high pressure, and may be only metastable at normal pressure.", "A real form can lie above another if it is made at high pressure or temperature. DFT can also misrank two forms, as r²SCAN puts rutile above anatase, and hcp Co above bcc."], "values": {"replaces": "Si", "heat_of_solution_from_its_element_eV": 1.12, "chemical_potential_of_the_replaced_atom_for_that_heat_from_its_element_eV": -0.16, "heat_of_solution_at_saturation_eV": 1.12, "change_of_volume_Å3_per_solute_atom": -6.2}, "structure": {"origin_choice": 2, "cell": {"a": 2.963, "b": 3.272, "c": 4.669}, "sites": [["Ni", "2a", 0.25, 0.25, 0.1569], ["Si", "2a", 0.25, 0.25, 0.6566]], "relaxed_in": "r²SCAN", "starting_structure": "a measured one from the Crystallography Open Database"}, "ground_state": {"method": "r²SCAN", "program": "dft", "energy_above_hull_meV_per_atom": 61, "magnetic_order": "none"}, "notes_on_the_results": {"notes": ["Its heat of solution on Si is 1.12 eV, counted from α-rhombohedral B (space group R-3m). By these energies the host lies above a mixture of other phases, and so can't grow in equilibrium. The conditions that those would set stand in for its growth, with a chemical potential, counted from the element at 0 K, of −0.16 eV for Si. None of the compounds of B that were calculated would form first in that growth, so the heat at saturation is the same. The higher the heat at saturation, the less dissolves there. The other elements' sites weren't calculated, and may be cheaper. The host lies 33 meV per atom above its competing phases of other formulas, and is taken as level with them for the chemical potentials, which is a convention: setting them by the host and some of those phases could move a heat by many times that much.", "Relaxing moves the nearest atoms: 6 Ni by 0.08 Å inwards on average; 4 Si by 0.06 Å inwards. The B ends 0.04 Å off the site, and as nearest neighbours has 6 Ni at 2.25 to 2.35 Å and 4 Si at 2.61 Å. By the cell's stress and the host's bulk modulus, each atom of B would shrink the crystal by 6.2 Å³, or 55% of a mean atom's volume. For the fixed cell's strain, 0.02 eV has been taken off its energy there. This state has no moments, and no run started with one on the solute.", "No site between the atoms was calculated, and B usually prefers one in a metal. The cell was relaxed again after the B had been pushed 0.3 Å off its place, so that no symmetry could hold it. That gained no more than 0.02 eV. A lower form may still have been missed. Zero-point motion and the entropy of vibrations are left out.", "The remaining notes are on the crystal's structure and ground state.", "The crystal lies 61 meV per atom above another structure of this formula, a measured one (COD 2300558) in space group Pnma."]}, "run_times": {"this_property": ["Choice of a supercell: 4 s on 16 vCPUs (AMD EPYC).", "r²SCAN single point, 5 runs: from 23 s (4 atoms, 3,456 k-points) to 4.1 min (64 atoms, 6×6×6 k-mesh) on 4 vCPUs, summing to 9.5 min.", "r²SCAN relaxation in a fixed cell, 2 runs (64 atoms, 3×3×3 k-mesh): 73 s (6 steps) and 73 s (4 steps) on 4 vCPUs (Intel Xeon 6975P-C).", "r²SCAN relaxation in a fixed cell (64 atoms, 3×3×3 k-mesh, 5 steps): 67 s on 16 vCPUs (AMD EPYC).", "Together these used 67 vCPU-minutes.", "Its runs, timed or not, include those on the perfect crystal, but not any shared ones behind its elements' energies and its competing phases."]}}